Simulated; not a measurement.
{"film": "amorphous SiO₂ of ordinary density, built by bond switching", "guest": "V", "charge": "+1", "method": "Plane-wave PAW DFT in our DFT code, at Γ, in fixed periodic cells with one added atom of the guest. Many starts were proposed by a learned potential, and r²SCAN found every structure here, with a cutoff of 330 eV, coarse grids and a held total spin. Energies are single points at those structures, with a free spin and the program's search for lower electronic states, in r²SCAN, r²SCAN+rVV10 and PBEsol at 570 eV, and in HSE06 and DD-PBE0 at 510 eV. (The cutoffs are smooth, and the program's warnings quote their upper ends, 10% higher.) Another method may prefer another site, spin or path than r²SCAN's. DD-PBE0 is PBE0 with 1/ε∞ of exact exchange, here 0.47. A full shell with a wide gap was tested for a magnetic state only in r²SCAN. There is no spin–orbit coupling, and no thermal or zero-point term. A cell's highest filled and lowest empty Kohn–Sham levels are given where they lie at the guest, shifted for its images, which can put them outside the gap.", "cells": "The film is modelled by 5 periodic cells, with no surface, which were chosen from 12 for a low energy and a wide gap. Each was built from chosen groups, with no dangling bond, by Wooten, Winer and Weaire's bond switching on our own rough springs, at a chosen 2.2 g/cm³, so its chemistry is assumed, and a deposited film has more defects. The learned potential PET-MAD-S 1.6 then relaxed each, with or without a brief anneal, and kept whichever of 50 or more local disturbances lowered it, and r²SCAN+rVV10 relaxed it to zero stress. This record uses 2 of them.", "check_against_measurements": "This film and charge haven't been checked. In the method's main check, which it missed, singly charged ions' barriers in SiO₂ and As₂Se₃ were about a quarter too low. Six looser comparisons were from 56% too low to 31% too high, and four disputed or doubtful measurements were missed by factors of 2 to 9.", "known_errors": "Cells' barriers scatter by a median 21% of their mean. A missed chain leaves a barrier too high, and a missed site too low. Searched twice as hard from another seed, 11 barriers under 2.8 eV moved by a mean of 7% (37% at worst). Higher ones are usually too high: 11 moved by a mean of 12% (39% at worst), mostly downwards. The RPA, at r²SCAN's structures, differed from 113 full shells' barriers by a mean of 4%, and VASP's r²SCAN from 14 barriers by 1%. In cells four times as large, 9 barriers at charge +1 moved by a mean of 1.4%, and 3 other saddles weren't found again. Real films have rarer and deeper traps, and other defects, than a few small cells do.", "film_alone": {"atoms_in_a_cell": {"Si": 36, "O": 72}, "density_g_per_cm3": 2.27, "r²SCAN_permittivity_at_Γ_as_a_median_of_three_cells": {"static": 3.81, "optical": 2.13}, "gap_at_Γ_eV": {"r²SCAN": 6.45, "r²SCAN+rVV10": 6.32, "PBEsol": 5.72, "HSE06": 7.55, "DD-PBE0": 10.63}}, "definitions": "A cell's barrier is the highest top on the lowest chain of hops found that takes the guest from its lowest site to a site at least 10 Å away, and counts from the lowest site. The search, in r²SCAN, pulled the guest from the low sites in many directions, ran elastic bands between some of them, converged the saddles that mattered, and relaxed to both sides of each. The other methods were run only at the first site and r²SCAN's one or two highest tops, so they can miss their own highest. It's that atom's own barrier, with no field and no other defect. The charge is the whole cell's, and the barrier has no correction for its images. The film's strain energy is that of its atoms as they stand, with the guest taken away, over the untouched film. Its lasting change compares the last site with the first, each emptied and relaxed. Two of the film's atoms count as bonded up to 0.33 Å over their covalent radii's sum, unless both are Si, Ge, B or P and they share two or more N, O or C neighbours. A bond is listed as broken or made only if their distance also changes by over 0.5 Å, and a metal's contacts with metals, Si or Ge aren't listed.", "this_charge's_mean_energy_over_the_stablest_at_mid-gap_eV": {"r²SCAN": 0.0, "HSE06": 0.28}, "mean_barrier_eV": {"r²SCAN": 0.93, "r²SCAN+rVV10": 0.95, "PBEsol": 1.02, "HSE06": 0.86, "DD-PBE0": 0.86}, "methods_spread_percent_of_r²SCAN's": 17, "methods_agree_on_the_cells'_order": true, "rates": {"about": "log₁₀ of the rate a second of such a move, from each method's mean barrier, with an assumed prefactor of 10¹³ a second, no field, and the film and the charge unchanged. An error of 0.2 eV is 1.5 powers of ten at 400 °C.", "100 °C": {"r²SCAN": 0.4, "r²SCAN+rVV10": 0.2, "PBEsol": -0.8, "HSE06": 1.4, "DD-PBE0": 1.4, "r²SCAN's_slowest_and_fastest_cells": [-0.4, 1.3]}, "400 °C": {"r²SCAN": 6.0, "r²SCAN+rVV10": 5.9, "PBEsol": 5.4, "HSE06": 6.6, "DD-PBE0": 6.6, "r²SCAN's_slowest_and_fastest_cells": [5.6, 6.5]}}, "by_cell": {"cell 1": {"search": "209 pulls and 14 bands met 97 sites and 23 converged saddles, in 6,580 force calls, of which the last 4,206 gained little or nothing.", "barrier_eV": {"r²SCAN": 0.99, "r²SCAN+rVV10": 1.04, "PBEsol": 1.13, "HSE06": 0.89, "DD-PBE0": 0.91}, "r²SCAN": {"lowest_site": {"film's_bonds_changed": "none", "neighbours_Å": "O 2.18, O 2.19, O 2.36, O 2.40", "guest's_Bader_charge_e": 0.96, "cell's_moment_μB": 4.0, "guest's_Hirshfeld_moment_μB": 3.53, "highest_filled_level": {"over_the_film's_valence_edge_eV": 3.72, "share_on_the_guest": 0.82}, "film's_strain_energy_eV": 0.59, "atoms_within_3.6_Å_of_the_guest_xyz": "O 0.02 1.82 1.21; O 0.98 -1.58 -1.15; O 2.19 -0.44 0.77; O -2.00 -0.06 -1.34; Si 2.51 -1.20 -0.65; O -0.84 2.20 -1.84; Si -1.28 2.19 2.13; Si 1.21 2.95 0.91; O -1.23 -2.93 1.04; Si -2.03 1.25 -2.33; O 2.55 2.13 0.62; Si 0.24 -2.83 -1.96; Si -2.58 -1.56 -1.72; Si 3.10 0.81 1.37; O -2.65 1.85 1.34; O -1.30 -2.41 -2.23; O 3.15 -0.13 -1.65"}, "highest_top": {"distance_from_the_lowest_site_Å": 8.8, "film's_bonds_changed_since_then": "none", "neighbours_Å": "O 2.23, O 2.50", "guest's_Bader_charge_e": 0.95, "cell's_moment_μB": 4.0, "guest's_Hirshfeld_moment_μB": 3.71, "highest_filled_level": {"over_the_film's_valence_edge_eV": 2.58, "share_on_the_guest": 0.86}, "lowest_empty_level": {"over_the_film's_valence_edge_eV": 4.07, "share_on_the_guest": 0.84}, "film's_strain_energy_eV": 0.63, "atoms_within_3.6_Å_of_the_guest_xyz": "O 0.24 -1.23 -1.85; O -0.45 1.16 -2.17; O -0.14 -1.66 2.36; Si -0.85 -0.34 -2.74; O 2.76 -0.78 -1.74; O -2.27 -0.93 -2.34; Si 1.71 -1.92 -2.22; O -0.88 1.42 2.97; O -3.47 -0.81 -0.09"}, "hops": [{"top_eV": 0.55, "neighbours_at_the_top_Å": "O 2.21, O 2.27, O 2.63, O 2.79", "next_site_eV": 0.04, "neighbours_there_Å": "O 2.13, O 2.17, O 2.17, O 2.18", "guest_moves_Å": 2.9, "film's_largest_move_Å": 0.2, "lesser_sites_passed": 2}, {"top_eV": 0.5, "top_is": "a site with next to no barrier beside it", "neighbours_at_the_top_Å": "O 2.16, O 2.21, O 2.62, O 2.68", "next_site_eV": 0.29, "neighbours_there_Å": "O 2.16, O 2.17, O 2.42, O 2.69", "guest_moves_Å": 1.8, "film's_largest_move_Å": 0.3, "lesser_sites_passed": 1}, {"top_eV": 0.76, "neighbours_at_the_top_Å": "O 2.23, O 2.29", "next_site_eV": 0.13, "neighbours_there_Å": "O 2.19, O 2.25, O 2.29, O 2.37", "guest_moves_Å": 3.2, "film's_largest_move_Å": 0.4}, {"top_eV": 0.62, "neighbours_at_the_top_Å": "O 2.18, O 2.19, O 2.26, O 2.52, O 2.64", "next_site_eV": 0.29, "neighbours_there_Å": "O 2.14, O 2.22, O 2.23, O 2.29", "guest_moves_Å": 1.9, "film's_largest_move_Å": 0.5}, {"top_eV": 0.99, "neighbours_at_the_top_Å": "O 2.23, O 2.50", "next_site_eV": 0.19, "neighbours_there_Å": "O 2.24, O 2.29, O 2.37", "guest_moves_Å": 4.4, "film's_largest_move_Å": 0.3, "lesser_sites_passed": 4}], "film's_bonds_changed_at_the_end": "none", "lasting_change_in_the_film_eV": 0.0}}, "cell 2": {"search": "289 pulls and 19 bands met 89 sites and 26 converged saddles, in 6,430 force calls, of which the last 4,024 gained little or nothing.", "barrier_eV": {"r²SCAN": 0.87, "r²SCAN+rVV10": 0.87, "PBEsol": 0.91, "HSE06": 0.83, "DD-PBE0": 0.81}, "r²SCAN": {"lowest_site": {"film's_bonds_changed": "none", "neighbours_Å": "O 2.27, O 2.30, O 2.33, O 2.49", "guest's_Bader_charge_e": 0.97, "cell's_moment_μB": 4.0, "guest's_Hirshfeld_moment_μB": 3.55, "highest_filled_level": {"over_the_film's_valence_edge_eV": 3.57, "share_on_the_guest": 0.82}, "film's_strain_energy_eV": 0.6, "atoms_within_3.6_Å_of_the_guest_xyz": "O -0.94 0.93 1.85; O 0.71 -1.04 -1.92; O -0.43 -2.21 0.59; O -0.48 2.44 -0.14; Si -1.46 2.37 1.18; O 2.47 1.24 -1.32; O -1.88 -1.11 -2.18; O -2.82 -1.26 0.29; Si -1.91 -2.17 1.27; Si 2.14 -1.83 -1.50; O 1.95 -2.60 -0.10; Si -0.53 -1.37 -3.01; Si 0.63 -3.43 0.28; Si -1.53 0.10 3.17; O -1.82 -1.40 2.67"}, "highest_top": {"distance_from_the_lowest_site_Å": 9.6, "film's_bonds_changed_since_then": "none", "neighbours_Å": "O 2.11, O 2.11, O 2.16", "guest's_Bader_charge_e": 0.96, "cell's_moment_μB": 4.0, "guest's_Hirshfeld_moment_μB": 3.47, "highest_filled_level": {"over_the_film's_valence_edge_eV": 3.69, "share_on_the_guest": 0.81}, "lowest_empty_level": {"over_the_film's_valence_edge_eV": 4.9, "share_on_the_guest": 0.56}, "film's_strain_energy_eV": 0.72, "atoms_within_3.6_Å_of_the_guest_xyz": "O 0.25 -2.09 -0.13; O 1.94 0.53 0.65; O 0.23 2.13 -0.28; Si 1.87 2.03 0.01; Si -1.11 -2.33 -1.09; O -1.03 -1.34 -2.36; O -1.05 1.91 1.98; Si -1.09 2.69 0.56; O -2.34 -1.86 -0.16; Si 1.65 -2.74 0.55; O -2.47 2.33 -0.17; O -0.27 0.87 -3.31; O 2.90 -1.75 0.71; Si 3.21 -0.28 1.31"}, "hops": [{"top_eV": 0.29, "neighbours_at_the_top_Å": "O 2.20, O 2.28, O 2.39, O 2.76", "next_site_eV": 0.14, "neighbours_there_Å": "O 2.21, O 2.24, O 2.33, O 2.72", "guest_moves_Å": 1.7, "film's_largest_move_Å": 0.2}, {"top_eV": 0.49, "neighbours_at_the_top_Å": "O 2.25, O 2.31, O 2.54, O 2.70", "next_site_eV": 0.14, "neighbours_there_Å": "O 2.23, O 2.34, O 2.35", "guest_moves_Å": 2.2, "film's_largest_move_Å": 0.3, "lesser_sites_passed": 1}, {"top_eV": 0.66, "neighbours_at_the_top_Å": "O 2.23, O 2.51, O 2.57, O 2.77", "next_site_eV": 0.47, "neighbours_there_Å": "O 2.25, O 2.31, O 2.32", "guest_moves_Å": 2.4, "film's_largest_move_Å": 0.3, "lesser_sites_passed": 1}, {"top_eV": 0.84, "neighbours_at_the_top_Å": "O 2.17, O 2.26", "next_site_eV": 0.25, "neighbours_there_Å": "O 2.21, O 2.31, O 2.48, O 2.58", "guest_moves_Å": 3.6, "film's_largest_move_Å": 0.4, "lesser_sites_passed": 1}, {"top_eV": 0.72, "neighbours_at_the_top_Å": "O 2.15, O 2.21, O 2.33, O 2.69", "next_site_eV": 0.49, "neighbours_there_Å": "O 2.12, O 2.17, O 2.19, O 2.29", "guest_moves_Å": 2.6, "film's_largest_move_Å": 0.3, "lesser_sites_passed": 2}, {"top_eV": 0.87, "neighbours_at_the_top_Å": "O 2.11, O 2.11, O 2.16", "next_site_eV": 0.13, "neighbours_there_Å": "O 2.15, O 2.20, O 2.25", "guest_moves_Å": 2.1, "film's_largest_move_Å": 0.3}], "film's_bonds_changed_at_the_end": "none", "lasting_change_in_the_film_eV": 0.0}}}, "run_times": ["further relaxations at one charge, in r²SCAN at the searches' cutoff, in our DFT code, 2 runs (109 atoms): 138 to 142 s each on one H100.", "a stretch of the search for hops, in r²SCAN at the searches' cutoff, in our DFT code, 2 runs (109 atoms): 1,818 to 1,871 s each on one H100.", "bands that could complete a lower chain, in r²SCAN at the searches' cutoff, in our DFT code, 2 runs (109 atoms): 102 to 120 s each on one H100.", "single points in r²SCAN, with the search for lower states, in our DFT code, 6 runs (108 to 109 atoms): 88 to 1,321 s each on 8 vCPUs (AMD EPYC 9755).", "single points in r²SCAN, then r²SCAN+rVV10, then PBEsol, with the search for lower states, in our DFT code, 5 runs (109 atoms): 189 to 302 s each on 8 vCPUs (AMD EPYC 9755).", "single points in HSE06, then DD-PBE0, with the search for lower states, in our DFT code, 5 runs (109 atoms): 36 to 62 s each on one H100.", "relaxations of the film with the guest taken out, in r²SCAN at the searches' cutoff, in our DFT code, 2 runs (108 atoms): 90 to 121 s each on 4 vCPUs (AMD EPYC 9755)."]}